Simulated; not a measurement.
{"formula": "MgSn2O3", "space_group": "Pnma", "property": "doping limits", "method": {"name": "r²SCAN supercells of the charged native defects, at one k-point, corrected for their size, and set against HSE06's band edges", "program": "VASP 6.6.1, with our DFT code for the band edges and the permittivity, and pydefect 0.10.1 for the correction", "known_error": "Where two crystals' limits differed by 0.75 eV or more, the one with the lower value had reached the higher measured carrier density in 26 of 26 p-type pairs, mostly against three oxides, and 36 of 47 n-type ones, and in wide gaps the limits can be too hopeful by 0.7 eV or more."}, "notes": ["The limits are from vacancies of Mg, Sn and O; interstitial Mg, Sn and O; the antisites O on Mg, O on Sn, Mg on O, Sn on O and Sn on Mg. Net charges are in brackets, with any spin. With its electrons paired, each is taken at its usual charges, or, if it has none, at growing charges of both signs, up to one that is too great for it, and beyond 4 only as far as its ions' full charges lead. Unpaired electrons are tried where one of those states has a level for them. A listed state needn't be the defect's stable one anywhere in the gap, and at a high charge may include carriers that the host traps beside it. The supercell has 96 atoms, and its images lie 9.6 Å apart. There, at one mean-value k-point, away from Γ, VASP relaxed 107 defect structures with PBEsol, and then, with r²SCAN, each defect's best at each charge that it held. A relaxation stops, often at its first step in the second functional, once it is predicted to gain under 4 meV more in the first or 8 meV in the second, and that gain is counted. One that runs out of steps may have up to 50 meV left. The size correction (after Kumagai and Oba) uses a static permittivity of 12 to 20 by axis.", "A limit is the Fermi level at which the first of these native defects costs nothing, and says nothing of whether a dopant dissolves or is shallow.", "The remaining notes are on the crystal's structure and ground state.", "The gap in r²SCAN is typically 20 to 30% too narrow, by our tests."], "values": {"host_band_gap_eV": 1.62, "p_type_limit_above_valence_band_eV": -0.1, "n_type_limit_below_conduction_band_eV": 0.41, "growth_for_these_limits": "the only one that competing phases leave"}, "structure": {"cell": {"a": 6.298, "b": 3.62, "c": 16.485}, "sites": [["Mg", "4c", 0.2205, 0.25, 0.1681], ["Sn", "4c", 0.2677, 0.25, 0.5037], ["Sn", "4c", 0.3571, 0.25, 0.8326], ["O", "4c", 0.0409, 0.25, 0.2675], ["O", "4c", 0.088, 0.25, 0.0513], ["O", "4c", 0.1771, 0.25, 0.6346]], "relaxed_in": "r²SCAN", "starting_structure": "a calculated one from the Open Quantum Materials Database"}, "ground_state": {"method": "r²SCAN", "program": "our DFT code", "energy_above_hull_meV_per_atom": 101, "magnetic_order": "none"}, "notes_on_the_results": {"notes": ["Aligned by the mean electrostatic potential, HSE06's valence-band top lies 0.23 eV below r²SCAN's, and its conduction-band bottom 0.12 eV above r²SCAN's, whose gap is 1.27 eV with the supercell's settings. These values leave out spin–orbit coupling, which hardly changes the ground state's gap. The chemical potentials are bounded by the crystal's competing phases, calculated in our DFT code with r²SCAN at 0 K, and by O₂ at 1000 K and 1 bar, with free energies from CODATA and the NIST-JANAF tables. Any lower form of its own formula is ignored. These energies put the crystal 101 meV per atom above its competing phases of other formulas, so it is taken as level with them, which narrows the chemical potentials' range or fixes them. No growth is in equilibrium with so unstable a crystal. Its own atoms' chemical potentials are on average 0.10 eV higher than those that are used, and one element's may be many times that, which could shift a limit either way.", "p-type limit: −0.10 eV, counted from the valence-band top into the gap, and so inside the band. Only with the Fermi level there would Sn on Mg (2+) cost nothing. By HSE06's edges that is too near the edge to tell whether p-type doping is hindered. This is with chemical potentials, counted from the elements at 0 K, of −3.18 eV for Mg, 0.00 eV for Sn and −2.80 eV for O, in equilibrium with elemental Sn, solid SnO₂ from the Materials Project and solid Mg₂SnO₄ from Alexandria. The limit depends on how stable solid Mg₂SnO₄ really is, for which only a predicted structure was used.", "In that growth, with the Fermi level at the valence-band top, the formation energies, in the order in which the donors would pin it, are 0.20 eV for Sn on Mg (2+), 0.87 eV for the O vacancy (2+), 3.16 eV for Sn on O (4+), 3.19 eV for interstitial Sn (4+), 3.58 eV for Mg on O (4+), 3.32 eV for interstitial Sn (3+, spin 1/2), 3.32 eV for Sn on O (3+, spin 1/2), 2.26 eV for interstitial Mg (2+), 1.16 eV for Sn on Mg (+, spin 1/2), 1.18 eV for the O vacancy (+, spin 1/2), 3.67 eV for Mg on O (3+, spin 1/2), 2.82 eV for interstitial Sn (2+), 3.68 eV for Sn on O (2+), 4.32 eV for Mg on O (2+), 4.02 eV for interstitial Sn (+, spin 1/2), 4.31 eV for Sn on O (+, spin 1/2) and 5.39 eV for Mg on O (+, spin 1/2). Where a defect costs more at a greater charge, by these energies it never takes that charge with the Fermi level in the gap. Sn on Mg (2+) has 5 O at 1.97 to 2.12 Å, where Mg had 5 O at 1.99 to 2.28 Å.", "n-type limit: 0.41 eV, counted from the conduction-band bottom into the gap. With the Fermi level there, the Sn vacancy (2−) costs nothing. This is in the same growth.", "In that growth, with the Fermi level at the conduction-band bottom, the formation energies, in the order in which the acceptors would pin it, are −0.83 eV for the Sn vacancy (2−), −0.67 eV for O on Sn (4−), −0.34 eV for the Mg vacancy (2−), 0.02 eV for O on Sn (2−), 0.04 eV for interstitial O (2−), 0.23 eV for O on Mg (4−), 0.78 eV for O on Mg (3−, spin 1/2), 3.95 eV for Sn on O (4−), 1.01 eV for interstitial O (−, spin 1/2), 4.51 eV for Mg on O (4−), 1.24 eV for the Mg vacancy (−, spin 1/2), 3.98 eV for Sn on O (3−, spin 1/2), 4.42 eV for Mg on O (3−, spin 1/2), 3.43 eV for Sn on O (2−), 3.52 eV for O on Mg (2−), 5.18 eV for Mg on O (2−), 3.83 eV for Sn on O (−, spin 1/2), 5.19 eV for O on Mg (−, spin 1/2) and 5.38 eV for Mg on O (−, spin 1/2). Where a defect costs more at a greater charge, by these energies it never takes that charge with the Fermi level in the gap. Around the Sn vacancy (2−), its 3 nearest O (at first 2.09 to 2.20 Å away) move by 0.2 to 0.5 Å outwards.", "O on Mg (2+), O on Mg (+), O on Sn (2+) and O on Sn (+) are left out, since each doesn't hold that charge here, and takes electrons from the valence band or from distant atoms. Whether a defect holds a charge was tested only in PBEsol or r²SCAN, so a state that is left out might be held with the Fermi level between r²SCAN's band edge and HSE06's. The p-type limit lies beyond r²SCAN's own band edge, so such a state could pin the Fermi level sooner. A hole or an electron in a wide orbital that is made of a band's own states is taken to move with that band's edge from r²SCAN to HSE06. The formation energies above include that change, which is 0.23 eV for the Mg vacancy (−, spin 1/2) and 0.23 eV for O on Mg (−, spin 1/2)."]}, "run_times": {"this_property": ["Our DFT code, r²SCAN single point (24 atoms, 30 k-points): 14 s on 4 vCPUs (AMD EPYC).", "Our DFT code, HSE06 single point with band energies (24 atoms, 64 k-points, bands at 1 k-point): 2.7 min on 32 vCPUs (AMD EPYC).", "Our DFT code, r²SCAN single point with band energies (24 atoms, 64 k-points, bands at 4 k-points): 30 s on 4 vCPUs (AMD EPYC).", "Our DFT code, r²SCAN DFPT Γ-point phonons, permittivity and Born charges with their ground state (24 atoms, 48 k-points, 231-point k-mesh for the density and further k-points of its own for the field's response): 4.8 min on 16 vCPUs (AMD EPYC).", "pydefect, finite-size charge corrections, 145 runs: 2 to 4 s each on 4 vCPUs, summing to 6.0 min.", "Its runs, timed or not, include those on the perfect crystal, and any on an element, but not those behind its hull of competing phases."]}}